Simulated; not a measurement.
{"formula": "Li2SnF6", "space_group": "P-31m", "property": "orbital make-up of the electronic states", "method": {"name": "r²SCAN, with Löwdin's projections of the states", "program": "our DFT code", "known_error": "In our tests on 61 crystals, our DFT code and VASP agreed within 0.05 eV on a centre and 1 point on a share nine times in ten, but another choice of orbitals often changes a share by 10 to 60% of itself, and typically moves a centre by 0.1 eV, or by 0.3 for an early metal's d and 0.7 for a metal's p."}, "notes": ["Our DFT code projects the states on free atoms' orbitals, made orthogonal by Löwdin's method, and our own script averages over energy, so counts and shares are approximate.", "A shell's centre is the mean energy of the middle 80% of its filled states, over all its element's atoms, and its marks are the means around their 10% and 90% points. Its count includes its share of the bonds, so a formally empty shell has one too.", "What a shell has below the lowest energy that is counted, as in the 2s bands of N, O and F, is left out, so its count can be short.", "Energies are from the valence-band top, and states are counted down to −12 eV, or −17 for Sn 5s. A shell may have gaps between its marks, so its centre is a mean and needn't be a level. Weight in a distant band can pull a mark far out, and the centre too.", "The shares of the highest filled and the lowest empty state are means over any states that are degenerate with them. Those within 0.3 eV can differ, since a flatter band nearby can outweigh that state.", "The rest of the states lies in shells that aren't named, such as most elements' outer s, or in no orbital, as between the atoms. At the lowest empty state it is so large that the named shells are a poor description. Most metals' empty p shells aren't projected on, so their neighbours' counts and shares take in part of that weight.", "These states are calculated without spin–orbit coupling, which would split Sn 5p.", "The remaining notes are on the crystal's structure and ground state.", "The gap of a halide in r²SCAN is typically 25 to 35% too narrow, by our tests."], "caution": "The crystal's structure or ground state is in some doubt; see the notes after the results.", "structure": {"cell": {"a": 4.924, "c": 4.554}, "sites": [["Li", "2c", "1/3", "2/3", 0], ["Sn", "1b", 0, 0, 0.5], ["F", "6k", 0.3269, 0, 0.2466]], "relaxed_in": "r²SCAN", "starting_structure": "a calculated one from the Materials Project"}, "values": {"filled_shells": {"Sn 5s": {"electrons_per_atom": 0.5, "centre_eV": -5.18, "lower_mark_eV": -5.3, "upper_mark_eV": -5.0}, "Sn 5p": {"electrons_per_atom": 0.7, "centre_eV": -2.88, "lower_mark_eV": -3.3, "upper_mark_eV": -1.8}, "F 2p": {"electrons_per_atom": 5.7, "centre_eV": -1.26, "lower_mark_eV": -3.3, "upper_mark_eV": -0.2}}, "shares_within_0.3_eV_of_the_valence_band_top_percent": {"F 2p": 99}, "shares_within_0.3_eV_of_the_conduction_band_bottom_percent": {"Sn 5s": 40, "F 2p": 21, "the rest": 39}, "shares_of_the_highest_filled_state_percent": {"F 2p": 100}, "shares_of_the_lowest_empty_state_percent": {"Sn 5s": 38, "F 2p": 19, "the rest": 43}}, "ground_state": {"method": "r²SCAN", "program": "our DFT code", "energy_above_hull_meV_per_atom": 0, "magnetic_order": "none"}, "notes_on_the_results": {"notes": ["The remaining notes are on the crystal's structure and ground state.", "Learned potentials relaxed some other structures of this formula and put them higher, and DFT didn't calculate them, so one may still be lower."]}, "run_times": {"this_property": ["Our DFT code, r²SCAN single point with density of states (9 atoms, 6×6×6 k-mesh, 2,028-point k-mesh for the density of states): 4 s on 16 vCPUs (Intel Xeon)."]}}